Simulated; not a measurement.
{"formula": "GaCmO3", "space_group": "Pnma", "property": "relaxed structure and formation energy", "method": {"name": "r²SCAN", "program": "dft", "known_error": "On compounds of Pa to Cm in our tests, with or without rVV10, it missed over 50 measured formation enthalpies by 0.07 to 0.08 eV per atom and 147 volumes by 2.2% on average."}, "notes": ["DFT took every step of the relaxation. No distortion of lower symmetry was looked for, except any that an order of spins or orbitals brings, so the crystal may be unstable against one.", "The values with spin–orbit coupling rest on a further run, with no atom moved and the spins started along c. All the others leave it out. With Pa to Cm we haven't tested the coupling's effect on the formation energy against measurement, and it can differ much between functionals and between programs.", "The hull is built from a list of measured and predicted phases of these elements, in the same method. Most of those were relaxed by a learned potential and then loosely by DFT, which in a few left the potential's cell as it was.", "In our tests the cohesive energies of Th to Cm missed by up to 1 eV per atom.", "The density takes Cm's mass number as 247.", "A label such as O1 counts that element's sites, in the structure's order.", "Nearly all the compounds of Cm from which the hull is built are copies of like elements' compounds, so a missing competing phase is likelier than usual.", "Curium has no stable isotope, so this crystal is radioactive.", "The gap in r²SCAN is typically 20 to 30% too narrow, by our tests.", "With spin–orbit coupling a gap in r²SCAN is usually too narrow, so it needn't be nearer the real one than the gap without.", "r²SCAN can choose the wrong magnetic order, or give one to a crystal that really has none."], "values": {"formation_energy_eV_per_atom": -2.834, "energy_above_hull_meV_per_atom": 15, "cohesive_energy_eV_per_atom": 5.86, "band_gap_eV": 3.54, "gap_is_direct": false, "least_direct_gap_eV": 3.57, "density_g_per_cm3": 10.52, "volume_Å3_per_atom": 11.52, "magnetic_order": "antiferromagnetic", "kind_of_order_is_decided_in_this_method": true, "net_moment_μB_per_formula_unit": 0.0, "formation_energy_with_spin_orbit_eV_per_atom": -2.817, "band_gap_with_spin_orbit_eV": 3.03, "dimensions_of_bonding": 3, "is_polar": false, "nearest_neighbours_Å": {"Ga–O": 1.98, "Cm–O": 2.34}, "neighbours": {"Ga": "6 O (2 at 1.98, 2 at 1.99 and 2 at 2.00 Å) [GaO₆ octahedron]", "Cm": "8 O at 2.34 to 2.72 Å [2 more O at 3.13 to 3.21 Å]", "O1": "2 Ga at 1.99 Å (152° apart) and 2 Cm at 2.34 and 2.43 Å", "O2": "2 Ga at 1.98 and 2.00 Å (152° apart) and 3 Cm (1 at 2.37, 1 at 2.56 and 1 at 2.72 Å)"}, "shortest_distances_of_other_pairs_Å": {"Ga–Cm": 3.15, "Cm–Cm": 3.77, "Ga–Ga": 3.85}, "lowest_mixture_of_other_formulas": [{"formula": "Ga5Cm3O12", "space_group": "Ia-3d", "share_of_atoms": 0.667, "formation_energy_eV_per_atom": -2.679, "structure_is_by_analogy": true}, {"formula": "GaCm3O6", "space_group": "Cmc2_1", "share_of_atoms": 0.333, "formation_energy_eV_per_atom": -3.188, "structure_is_by_analogy": true}], "energy_above_that_mixture_meV_per_atom": 15}, "structure": {"cell": {"a": 5.534, "b": 7.706, "c": 5.403}, "sites": [["Ga", "4a", 0, 0, 0], ["Cm", "4c", 0.0501, 0.25, 0.4876], ["O", "4c", 0.4782, 0.25, 0.5864], ["O", "8d", 0.2079, 0.546, 0.7082]], "relaxed_in": "r²SCAN", "before_relaxation": {"source": "a guess, made by putting other elements into another crystal's structure, with its cell estimated from like compounds, by learned potentials and a fit to DFT's volumes", "space_group": "Pnma", "cell": {"a": 5.473, "b": 7.694, "c": 5.439}, "sites": [["Ga", "4a", 0, 0, 0], ["Cm", "4c", 0.0518, 0.25, 0.4869], ["O", "4c", 0.4772, 0.25, 0.5874], ["O", "8d", 0.2071, 0.5468, 0.7082]]}}, "notes_on_the_results": {"notes": ["Through its 6 O, Ga shares faces with 2 Cm, edges with 4 Cm, and corners with 6 Ga (Ga–O–Ga 152°) and 2 Cm. Through its 8 O, Cm shares faces with 2 Ga, edges with 4 Ga and 4 Cm, and corners with 2 Ga and 6 Cm.", "The formation energy is relative to α-Ga, antiferromagnetic distorted double hcp Cm and O₂ molecules.", "Another structure of this formula, one built by analogy with a form of NdAlO₃, in space group R-3c, lies 20 meV per atom above the crystal.", "The relaxed crystal is itself among the listed phases, one built by analogy with a form of NdGaO₃.", "The band gap is indirect, from the zone-boundary point k = (0, 0.5, 0.5) to Γ. The least direct gap lies at Γ. Here k is in the reciprocal axes of the conventional cell."]}, "run_times": {"relaxation_and_ground_state": ["r²SCAN single point, 8 runs (20 atoms, spin-polarised): from 41 s (36 k-points) to 75 s (36 k-points, light settings) on 4 vCPUs (Intel Xeon), summing to 6.9 min.", "r²SCAN single point, 11 runs (spin-polarised): from 13 s (40 atoms, 16 k-points, light settings) to 61 s (20 atoms, 180 k-points) on 16 vCPUs, summing to 5.4 min.", "r²SCAN relaxation (20 atoms, 36 k-points, spin-polarised, 6 steps): 60 s on 16 vCPUs (Intel Xeon).", "r²SCAN single point with band energies, 2 runs (20 atoms, 180 k-points, spin-polarised): 89 s (bands at 18 k-points) and 2.4 min (bands at 73 k-points) on 16 vCPUs (Intel Xeon).", "r²SCAN single point with band energies (20 atoms, 36 k-points, bands at 13 k-points, spin-polarised): 2.2 min on 4 vCPUs (Intel Xeon).", "r²SCAN+SOC single point with band energies, 2 runs (20 atoms, 36 k-points): 3.0 min (bands at 13 k-points) and 13 min (with a search for the band edges over many further k-points) on 16 vCPUs (Intel Xeon).", "Together these used 7.5 vCPU-hours."]}}